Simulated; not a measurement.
{"formula": "Ba4Ag4Si2Te9", "space_group": "Pbam", "property": "large polarons", "method": {"name": "r²SCAN+rVV10, by Fröhlich's model and Feynman's solution of it, from the band masses, the Born charges and the vibrations at Γ, with the response to a field in r²SCAN", "program": "dft", "known_error": "In our tests on six simple semiconductors and halides, the electrons' coupling lay within 20% of the value that follows from measurements in five (listed by Devreese, arXiv:cond-mat/0004497) and was half of it in CuCl (whose measured phonon we took from memory), and holes, edges of d or f bands and compounds of Pb, Bi or Po weren't tested."}, "notes": ["Spin–orbit coupling is left out. Where an edge is made of the levels of Te, other than s levels, it can change that carrier's mass severalfold, and the other values change with the mass.", "Masses are in electron masses, at the polar phonons' energy from each band edge, and α is the Fröhlich coupling. The model leaves out short-range forces, which can trap a carrier whatever its α.", "Here k is in the reciprocal vectors of the cell that is given.", "The remaining notes are on the crystal's structure and ground state.", "r²SCAN+rVV10 puts Cu's and Ag's filled d levels too high, so such a compound's gap is typically 0.6 to 1.1 eV too narrow, and can close."], "caution": "Some of these results are doubtful; see the notes after them.", "structure": {"cell": {"a": 8.658, "b": 13.598, "c": 10.249}, "sites": [["Ag", "4e", 0, 0, 0.1386], ["Ag", "4g", 0.2333, 0.1212, 0], ["Ba", "8i", 0.1186, 0.3246, 0.2407], ["Si", "4h", 0.078, 0.07, 0.5], ["Te", "2c", 0, 0.5, 0], ["Te", "4g", 0.0835, 0.8129, 0], ["Te", "4h", 0.0979, 0.785, 0.5], ["Te", "8i", 0.2448, 0.0632, 0.298]], "relaxed_in": "r²SCAN+rVV10", "starting_structure": "a calculated one from the Open Quantum Materials Database"}, "values": {"electron_frohlich_coupling": 0.835, "electron_polaron_binding_meV": 12, "electron_polaron_mass_m_e": 0.4, "hole_frohlich_coupling": 0.767, "hole_polaron_binding_meV": 11, "hole_polaron_mass_m_e": 0.35, "mean_longitudinal_polar_phonon_meV": 14}, "ground_state": {"method": "r²SCAN+rVV10", "program": "dft", "energy_above_hull_meV_per_atom": 0, "magnetic_order": "none"}, "notes_on_the_results": {"notes": ["ε∞ is 8.92 and ε₀ is 14.6, and 1/ε∞ − 1/ε₀, as a mean over directions, is 0.0436. The longitudinal polar modes that screen most lie between 9 and 18 meV.", "Electrons, at a point near k = (0.25, 0, 0): the conductivity mass is 0.34, and α uses ⟨√m⟩² = 0.37. Summed over the polar modes, α is 0.84, and with a mean phonon of 14 meV the length √(ħ/2mω) is 27.0 Å. The polaron is bound by 12.0 meV, and its mass is 0.40. With the band's anisotropy, the coupling is taken to add to the polaron's mass as α = 0.93 would in a round band. By direction and band, the masses run from about 0.24 to 0.93 or more, so one mass stands for them only roughly. At 0.18 Å⁻¹ from this edge the band is still within 0.02 eV of it, where even the heaviest fitted mass would put it 0.13 eV away. So the band is flatter along that way than the model takes it to be, or has another valley there, and these carriers' values are rough.", "Holes, at the zone-boundary point k = (0, 0, 0.5): the conductivity mass is 0.31, and α uses ⟨√m⟩² = 0.31. Summed over the polar modes, α is 0.77, and with a mean phonon of 14 meV the length √(ħ/2mω) is 29.6 Å. The polaron is bound by 11.0 meV, and its mass is 0.35.", "With so narrow a calculated gap, ε∞ and a light band's mass can be far off, and the polarons' values with them."]}, "run_times": {"this_property": ["r²SCAN+rVV10 finite-difference Γ-point phonons with their ground state (38 atoms, 24 k-points): 23 min on 16 vCPUs (Intel Xeon).", "r²SCAN DFPT permittivity and Born charges with their ground state (38 atoms, 24 k-points, 72-point k-mesh for the density and further k-points of its own for the field's response): 28 min on 16 vCPUs (Intel Xeon).", "r²SCAN+rVV10 single point with band energies, 2 runs (38 atoms, 24 k-points): 82 s (bands at 56 k-points) and 3.8 min (bands at 98 k-points) on 16 vCPUs (Intel Xeon).", "Together these used 15 vCPU-hours."]}}